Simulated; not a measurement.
{"film": "amorphous In–Ga–Zn oxide (In:Ga:Zn = 1:2:1)", "atoms_in_a_cell": {"In": 18, "Ga": 36, "Zn": 18, "O": 99}, "method": "Plane-wave PAW calculations in our DFT code, on periodic amorphous cells of about 72 metal atoms, which a learned potential quenched and r²SCAN relaxed. The other methods are single points there, and the nuclei are at rest. DD-PBE0 has 1/ε∞ of exact exchange, and HISS is a double range-separated hybrid. DD-RSH-CAM has Thomas and Fermi's range here, counting the d shells, which isn't fitted to ε(q) as the published method's is. In the gaps that share is 0.287 and that range 1.29 Å⁻¹, while for ε∞ DD-PBE0's share is 1.11 over r²SCAN's ε∞ of the cell. The structures are from the one k-point (¼, ¼, ¼), and the levels and masses from a 2×2×2 mesh that includes Γ. Permittivities are by perturbation theory, with the field on a shifted 2×2×2 mesh. The middle of the smooth cutoff is at 540 eV, or 510 in the hybrids and 570 in TASK, and the ageing's trials were at 330.", "film's_making": "The film is modelled by 8 cubic, periodic and stoichiometric cells of 171 atoms, with no surface and no hydrogen of their own. A learned potential cooled each from a melt, at 10 K/ps from 1,900 to 700 K, at no pressure. r²SCAN relaxed the cells to zero pressure, though a cube keeps a shear stress of about 1 GPa, and aged them: it put a vacancy (neutral, and +2) or a proton at each O, or a hydride beside each metal atom, relaxed, undid that and relaxed again, and kept any form that was over 0.04 eV lower with no O–O or metal–metal bond. A wider search can still find lower ones. A sputtered or ALD film isn't made so, and its structure may differ.", "definitions": "The gap is from the highest filled level to the lowest empty one. The former is a localised tail state, so it isn't a Tauc gap. An edge's zero is the electrostatic potential within 0.5 Å of the O nuclei, less the free atom's, as a mean. It depends on the PAW datasets, so only changes between films in one method mean anything. Those aren't band offsets, since the zero moves with O's neighbours, as a core level does. The mass is the mean of three at the conduction band's minimum, with no carriers. The ions' part is harmonic and at fixed strain, and one soft mode can raise it greatly, so a film's is its cells' median. A metal atom is bonded to each O within 2.65 Å for In, 2.4 for Ga and 2.5 for Zn. The number of atoms that a state is spread over is the inverse of the sum of their shares' squares. Bragg strength is the mean of the three largest |⟨exp(ik·r)⟩|², and crystal-like atoms are counted by Steinhardt's q₆, each for the more ordered of the cations and the anions. A cell that passed 0.35 or 25% was dropped.", "known_errors": "In one cell of InGaZnO₄, Γ alone gave gaps within 0.05 eV (1.1%) of this mesh's in r²SCAN, TASK, HSE06, PBE0, DD-RSH-CAM and G₀W₀, and finer meshes raised r²SCAN's ε∞ by 0.4%. G₀W₀'s gap there, at Γ, was 21% wider from HSE06 than from r²SCAN. Before any ageing, eight cells of InGaZnO₄ that were three times as large had mean gaps at Γ 11 ± 4% narrower in r²SCAN and 7 ± 2% in HSE06 than eight of this size (with standard errors). So the gap isn't converged in size, probably since a larger cell holds a deeper tail state. In r²SCAN those cells were 1.3 ± 0.8% denser, and their mean bonds 0.1 to 0.2% longer. For ten cells drawn at random across the films, r²SCAN in VASP (at 600 eV, with its own PAW datasets) gave gaps at Γ 1.2 to 2.7% narrower than our DFT code's, and pressures of 0.8 to 1.1 GPa, which our DFT code's stiffnesses turn into 0.8 to 1.2% more volume. With harder datasets, at 750 eV and Γ alone, one of them had −0.6 GPa.", "lab_check": "Against measured films, r²SCAN's densities of InGaZnO₄, In₂O₃ and Ga₂O₃ were 2.3% off and the peaks of six bond lengths 0.9% (root mean squares), within our bars of 5 and 2%. Ten measured gaps, of eight compositions from In:Ga:Zn 1:0:1 to Ga₂O₃, were compared with the nearest of ours. On average HSE06's were 21% too narrow, which misses our bar of 15%, r²SCAN's 56%, TASK's 25% and those of G₀W₀ on r²SCAN 6%, while HISS's were 8% too wide, DD-PBE0's 9% and DD-RSH-CAM's 34%. A measured gap is an extrapolated onset, which leaves out the tail states that set these. HSE06's changes with composition were off by 18% of the measured changes (0.14 eV), within our bar of 50%. With no bar set, for InGaZnO₄ and Ga₂O₃ the root of DD-PBE0's ε∞ was 3 to 5% under the refractive index at 620 to 980 nm, and that ε∞ with the ions' part was 1 and 10% over the static permittivity. The masses and edges weren't checked.", "cell": 8, "structure_in_r²SCAN": {"cube's_side_Å": 12.9293, "positions_Å": ["In 4.168 4.279 3.244", "In 5.641 5.371 0.466", "In 2.374 9.241 5.704", "In 5.319 9.373 0.789", "In 9.399 5.909 0.595", "In 0.623 10.662 7.985", "In 2.728 6.650 1.580", "In 6.078 2.970 5.548", "In 11.639 11.363 4.957", "In 7.286 7.285 11.258", "In 10.087 9.708 7.688", "In 12.182 7.151 7.856", "In 7.063 0.824 11.048", "In 1.382 6.275 10.451", "In 5.935 12.440 5.838", "In 1.669 6.110 5.001", "In 9.619 1.886 12.570", "In 8.853 0.825 5.946", "Ga 2.667 9.770 10.611", "Ga 1.194 0.829 9.086", "Ga 6.203 1.081 3.050", "Ga 12.390 9.438 10.515", "Ga 9.751 2.661 8.961", "Ga 4.765 12.444 0.448", "Ga 1.270 2.820 6.457", "Ga 11.156 6.582 10.991", "Ga 12.012 1.547 1.267", "Ga 11.412 0.115 7.601", "Ga 7.681 11.876 8.727", "Ga 11.874 1.030 10.739", "Ga 5.655 9.367 4.305", "Ga 6.187 2.154 8.323", "Ga 7.901 11.937 0.705", "Ga 2.449 4.241 12.571", "Ga 9.604 11.405 10.992", "Ga 3.989 7.430 11.761", "Ga 8.322 11.216 3.869", "Ga 10.561 8.819 2.599", "Ga 8.711 4.383 6.394", "Ga 3.244 7.574 8.197", "Ga 7.793 3.944 11.341", "Ga 3.325 1.402 4.104", "Ga 7.631 4.062 2.984", "Ga 8.787 6.051 8.763", "Ga 7.795 7.515 5.867", "Ga 6.754 8.781 8.222", "Ga 9.745 5.971 3.906", "Ga 0.804 12.517 2.522", "Ga 10.017 9.084 12.787", "Ga 11.856 1.574 4.452", "Ga 3.505 0.567 7.441", "Ga 2.439 10.786 0.575", "Ga 0.898 3.635 2.610", "Ga 12.061 7.923 4.932", "Zn 1.875 1.134 12.526", "Zn 12.580 7.498 0.429", "Zn 0.596 9.179 2.782", "Zn 4.689 6.614 5.168", "Zn 9.132 1.258 2.863", "Zn 3.794 12.734 10.609", "Zn 6.111 10.534 10.847", "Zn 5.065 2.243 0.031", "Zn 1.300 12.689 5.729", "Zn 12.257 4.228 12.501", "Zn 3.464 2.892 10.179", "Zn 3.659 11.472 3.454", "Zn 7.865 8.190 2.633", "Zn 0.176 3.559 9.700", "Zn 5.441 5.186 9.676", "Zn 12.065 4.670 5.047", "Zn 4.366 10.397 8.186", "Zn 3.686 4.849 7.079", "O 4.301 11.895 6.976", "O 2.162 12.812 3.745", "O 11.524 9.074 0.996", "O 2.446 9.443 7.819", "O 3.349 6.211 3.584", "O 3.087 7.236 6.233", "O 2.074 4.414 6.237", "O 1.193 10.822 1.900", "O 7.492 2.836 7.161", "O 7.610 5.293 10.101", "O 7.675 4.119 4.837", "O 1.226 6.861 8.508", "O 4.010 5.862 8.585", "O 10.027 1.801 4.508", "O 9.292 7.907 1.380", "O 9.609 11.970 4.918", "O 7.546 2.314 2.453", "O 4.031 10.957 1.592", "O 3.671 4.718 1.108", "O 1.122 7.831 1.542", "O 6.441 10.487 8.850", "O 6.067 4.889 2.475", "O 11.089 7.182 3.498", "O 11.741 2.347 12.516", "O 7.779 12.441 2.515", "O 11.422 5.952 12.917", "O 2.506 1.416 5.925", "O 11.413 11.237 7.082", "O 2.946 12.349 12.576", "O 7.787 7.720 9.313", "O 9.415 11.115 9.055", "O 0.475 5.110 3.580", "O 7.421 6.324 0.128", "O 9.602 7.510 11.701", "O 10.889 10.054 11.305", "O 2.005 4.148 10.615", "O 8.367 7.127 4.208", "O 1.002 10.437 10.222", "O 12.363 2.517 2.788", "O 9.009 10.699 12.819", "O 2.434 6.223 12.271", "O 6.028 7.916 5.369", "O 12.665 6.349 5.960", "O 12.371 12.904 9.138", "O 0.669 0.636 1.031", "O 12.328 0.424 5.986", "O 11.363 2.573 9.826", "O 7.694 12.343 6.964", "O 5.822 8.816 11.702", "O 5.002 1.652 6.949", "O 10.360 0.176 11.319", "O 4.816 4.699 5.489", "O 12.708 2.923 5.435", "O 2.478 2.880 3.240", "O 9.948 1.227 7.735", "O 2.919 9.419 12.419", "O 4.946 2.446 3.850", "O 3.244 2.545 12.256", "O 0.875 10.774 5.775", "O 5.090 0.966 1.518", "O 3.875 9.825 4.415", "O 11.019 8.323 6.418", "O 1.006 8.164 4.489", "O 6.122 8.875 2.597", "O 4.740 0.003 4.083", "O 4.468 7.430 0.691", "O 4.052 10.898 10.131", "O 8.038 6.071 7.017", "O 10.551 6.672 9.174", "O 6.201 11.248 0.159", "O 12.217 12.796 3.480", "O 7.052 1.052 4.828", "O 8.150 8.975 6.950", "O 12.443 5.141 10.659", "O 9.183 4.955 2.470", "O 12.072 9.189 8.701", "O 6.707 10.808 4.703", "O 3.060 7.983 10.208", "O 7.910 0.721 12.902", "O 7.715 11.783 10.730", "O 5.253 6.145 11.335", "O 12.678 7.762 11.258", "O 10.197 4.950 5.342", "O 11.843 9.615 3.817", "O 10.304 0.963 1.405", "O 5.141 0.554 11.764", "O 4.949 8.514 8.027", "O 0.809 1.205 10.892", "O 6.269 3.576 12.320", "O 8.445 2.408 10.397", "O 9.047 9.764 3.106", "O 6.551 0.552 9.095", "O 3.185 1.095 9.287", "O 1.742 12.521 7.788", "O 9.530 4.277 8.123", "O 0.946 4.016 0.742", "O 5.240 3.277 9.432", "O 9.230 3.993 12.487", "O 0.957 2.494 8.247"], "greatest_shear_stress_from_being_held_cubic_GPa": 0.9}, "network_in_r²SCAN": {"percent_of_atoms_by_their_number_of_bonds": {"In": {"5": 39, "6": 61}, "Ga": {"4": 50, "5": 42, "6": 8}, "Zn": {"3": 6, "4": 78, "5": 17}, "O": {"3": 57, "4": 43}}, "bonds'_quartiles_Å": {"In–O": [2.105, 2.15, 2.204], "Ga–O": [1.847, 1.889, 1.957], "Zn–O": [1.936, 1.97, 2.032]}, "percent_of_linked_polyhedra_that_share": {"a corner": 78, "an edge": 22, "a face": 0}, "radius_of_a_cell's_widest_void_to_the_nuclei_Å": 2.7, "Bragg_strength": 0.19, "percent_of_crystal-like_atoms": 0, "mean_Bader_charges_e": {"In": 1.95, "Ga": 1.96, "Zn": 1.32, "O": -1.31}}, "edge_states_in_HSE06": {"highest_filled": {"atoms_that_it_is_spread_over": 11, "percent_on": {"In": 1, "Ga": 2, "Zn": 11, "O": 86}}, "lowest_empty": {"atoms_that_it_is_spread_over": 151, "percent_on": {"In": 17, "Ga": 20, "Zn": 12, "O": 51}}}, "values": {"gap, in eV": {"r²SCAN": 1.71, "TASK": 2.77, "HSE06": 2.87, "HISS": 3.82, "DD-PBE0": 3.94, "DD-RSH-CAM": 4.73, "G₀W₀ on r²SCAN": 3.42}, "valence edge against a reference at the O atoms, in eV": {"r²SCAN": -10.23, "TASK": -10.75, "HSE06": -11.07, "HISS": -12.1, "DD-PBE0": -11.75, "DD-RSH-CAM": -12.56}, "conduction edge against a reference at the O atoms, in eV": {"r²SCAN": -8.51, "TASK": -7.98, "HSE06": -8.2, "HISS": -8.28, "DD-PBE0": -7.82, "DD-RSH-CAM": -7.83}, "electron's effective mass, in m₀": {"r²SCAN": 0.255, "TASK": 0.31, "HSE06": 0.276}, "optical permittivity ε∞": {"r²SCAN": 3.83, "DD-PBE0": 3.46}, "ions' part of the static permittivity": {"r²SCAN": 7.4}, "density, in g/cm³": {"r²SCAN": 5.64}, "mean In–O bond, in Å": {"r²SCAN": 2.177}, "mean Ga–O bond, in Å": {"r²SCAN": 1.914}, "mean Zn–O bond, in Å": {"r²SCAN": 2.001}, "mean number of bonds of In": {"r²SCAN": 5.61}, "mean number of bonds of Ga": {"r²SCAN": 4.58}, "mean number of bonds of Zn": {"r²SCAN": 4.11}, "mean number of bonds of O": {"r²SCAN": 3.43}}, "ageing_in_r²SCAN": {"trials": 371, "of_which_lowered_the_cell": 2, "lower_forms_taken": 1, "each_cell's_fall_in_energy_eV": [0.04], "like_trials_afterwards_at_random_sites": 24, "falls_of_over_0.04_eV_in_those": []}, "note_on_the_runs": "A run of the ageing, or of its test, holds dozens to hundreds of relaxations, of which only the longest gives the steps and atoms below. A figure in a warning there is one run's.", "run_times": ["anneals by molecular dynamics, and relaxations with a learned potential, and not DFT, 7 runs (171 atoms): 134 to 1,201 s each on one shared H100.", "r²SCAN relaxation of the atoms and the volume, in our DFT code, 2 runs (171 atoms): 8 to 11 s each on one H200.", "r²SCAN relaxations that age the cell, in our DFT code, 2 runs (172 atoms): 254 to 1,215 s each on one H200.", "permittivities by perturbation theory, in r²SCAN and then DD-PBE0, in our DFT code (171 atoms): 188 s on one H200.", "single points in r²SCAN, TASK, HSE06, HISS, DD-PBE0, DD-RSH-CAM, with the search for lower states, in our DFT code (171 atoms): 189 s on one H200.", "G₀W₀ on r²SCAN, in our DFT code (171 atoms): 45 s on one H200.", "effective masses by perturbation theory, in r²SCAN, TASK and HSE06, in our DFT code (171 atoms): 23 s on one H200.", "r²SCAN relaxations that test the cell's ageing, in our DFT code (170 atoms): 85 s on one H200."]}